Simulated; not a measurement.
{"formula": "Sr3W2O9", "space_group": "C2/c", "property": "band gap", "method": {"name": "HSE06, without phonons or spin–orbit coupling, but for the values that name the coupling", "program": "dft", "known_error": "In our tests on 35 oxides of early transition metals to which it gave over 4 eV, HSE06's gap was always wider than the measured one, mostly an edge of absorption, by 1.0 eV on average."}, "notes": ["The change that spin–orbit coupling makes to the gap is from HSE06 made self-consistent with it.", "Coordinates of k are in the reciprocal axes of the conventional cell.", "The remaining notes are on the crystal's structure and ground state.", "The measured crystal that matches it was made under high pressure, and may be only metastable at normal pressure."], "structure": {"cell": {"a": 9.666, "b": 5.586, "c": 13.779, "beta": 103.15}, "sites": [["Sr", "4e", 0, 0.2403, 0.25], ["Sr", "8f", 0.1035, 0.2518, 0.5629], ["W", "8f", 0.1988, 0.2594, 0.844], ["O", "4e", 0, 0.7462, 0.25], ["O", "8f", 0.1163, 0.2059, 0.0906], ["O", "8f", 0.1203, 0.4832, 0.9125], ["O", "8f", 0.1579, 0.0071, 0.406], ["O", "8f", 0.2443, 0.4284, 0.2616]], "relaxed_in": "r²SCAN", "starting_structure": "a measured one from the Crystallography Open Database"}, "values": {"band_gap_eV": 4.32, "gap_type": "direct", "valence_top_at": "Γ", "conduction_bottom_at": "Γ", "least_direct_gap_eV": 4.32, "band_gap_with_spin_orbit_eV": 4.26, "gap_type_with_spin_orbit": "indirect, but nearly direct", "least_direct_gap_with_spin_orbit_eV": 4.27}, "ground_state": {"method": "r²SCAN", "program": "dft", "energy_above_hull_meV_per_atom": 17, "band_gap_eV": 3.32, "band_gap_with_spin_orbit_eV": 3.24, "magnetic_order": "none"}, "notes_on_the_results": {"notes": ["The valence bands are as high at a point near k = (0, 0.2, 0), to within 0.01 eV."]}, "run_times": {"this_property": ["HSE06 single point with band energies, 2 runs (28 atoms, 15 k-points): 87 s (bands at 1 k-point) and 3.3 min (bands at 5 k-points) on 16 vCPUs.", "HSE06+SOC single point with band energies (28 atoms, 15 k-points, bands at 1 k-point): 8.7 min on 32 vCPUs (AMD EPYC).", "Together these used 5.9 vCPU-hours."]}}